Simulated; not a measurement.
{"formula": "Co5Pt2", "space_group": "C2/m", "property": "Bader charges", "method": {"name": "r²SCAN, with Bader's analysis of the density", "program": "our DFT code", "known_error": "In our tests on over 100 crystals, our DFT code's and VASP's mean charges of an element differed by 0.01 e in the median, and by about 0.3 e at most, in perchlorates, where our DFT code's match a calculation with all the electrons."}, "notes": ["A Bader charge is not an oxidation state: in a salt it's usually smaller, and in an alloy it also counts how the atoms share the space.", "Our own script averages the atoms' charges, and gives any maximum of the density on a bond between two like atoms of a non-metal or metalloid to those atoms.", "Electrons between the atoms, as in an electride, count as an atom's unless the density has a maximum there.", "The values leave out spin–orbit coupling.", "The remaining notes are on the crystal's structure and ground state.", "r²SCAN puts the magnetic metals Cr, Fe and Co too low in energy beside many of their compounds, so one that has been made can seem unstable, most of all where that element is among its competing phases.", "r²SCAN can give a metal moments that are too large, or that the real one lacks, and can choose the wrong order."], "values": {"mean_charges_e": {"Co": 0.33, "Pt": -0.83}, "mean_basin_volumes_Å3": {"Co": 10.4, "Pt": 17.0}}, "structure": {"cell": {"a": 8.197, "b": 3.654, "c": 5.804, "beta": 98.7}, "sites": [["Co", "2a", 0, 0, 0], ["Co", "4i", 0.1498, 0, 0.4258], ["Co", "4i", 0.2865, 0, 0.8563], ["Pt", "4i", 0.4278, 0, 0.2789]], "relaxed_in": "r²SCAN", "starting_structure": "a calculated one from the Alexandria database"}, "ground_state": {"method": "r²SCAN", "program": "our DFT code", "energy_above_hull_meV_per_atom": 56, "magnetic_order": "ferromagnetic"}, "run_times": {"this_property": ["Our DFT code, r²SCAN single point with Bader charges (7 atoms, 980 k-points, spin-polarised): 59 s on 16 vCPUs (AMD EPYC)."]}}